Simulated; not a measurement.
{"formula": "BaGaBi2", "space_group": "P4/mmm", "property": "plasma frequency and Fermi velocity", "method": {"name": "r²SCAN+rVV10", "program": "The DFT code and BoltzTraP2 26.3.1", "known_error": "In our tests on 28 metals, its plasma frequencies missed the measured ones by 13% in the median and were mostly too high, most of all in the magnets Fe and FeSn, at 1.7 and 2.6 times the measured."}, "notes": ["BoltzTraP2 interpolated the bands from 990 irreducible k-points. The sums over the Fermi surface are at 300 K, without spin–orbit coupling. The plasma frequency is Drude's, unscreened. All electrons are taken to have one mean free path λ, which isn't calculated. Correlations that make electrons heavier are left out."], "caution": "The crystal's structure or ground state is in some doubt; see the notes after the results.", "structure": {"cell": {"a": 4.926, "c": 5.139}, "sites": [["Ba", "1a", 0, 0, 0], ["Ga", "1c", 0.5, 0.5, 0], ["Bi", "2e", 0, 0.5, 0.5]], "relaxed_in": "r²SCAN+rVV10", "starting_structure": "a calculated one from the Alexandria database"}, "values": {"plasma_frequency_eV": 5.55, "rms_fermi_velocity_1e5_m_per_s": 9.65, "resistivity_times_mean_free_path_1e-16_ohm_m2": 16.5, "lowest_plasma_frequency_eV": 3.16, "highest_plasma_frequency_eV": 6.42, "resistivity_times_mean_free_path_along_best_axis_1e-16_ohm_m2": 12.9, "resistivity_times_mean_free_path_along_worst_axis_1e-16_ohm_m2": 37.4}, "ground_state": {"method": "r²SCAN+rVV10", "program": "dft", "energy_above_hull_meV_per_atom": 182, "magnetic_order": "none"}, "notes_on_the_results": {"notes": ["The plasma frequency is 6.42 eV in the ab plane and 3.16 along c, with a root mean square of 5.55. On their own k-mesh, these sums have 0.39 states per eV and atom at the Fermi level.", "The resistivity times λ is 12.9 × 10⁻¹⁶ Ω m² in the ab plane and 37.4 along c, with a harmonic mean of 16.5.", "The remaining notes are on the crystal's structure and ground state.", "Another structure of this formula, one from Alexandria in space group C2/c, lies 130 meV per atom below the crystal.", "Spin–orbit coupling takes the ground state's density of states at the Fermi level from 0.40 to 0.32 per eV per atom."]}, "run_times": {"this_property": ["r²SCAN+rVV10 single point with band energies, 2 runs (4 atoms, 360 k-points): 10 s (bands at 70 k-points) and 10 s (bands at 165 k-points) on 4 vCPUs (Intel Xeon).", "r²SCAN+rVV10 single point with band energies, 5 runs (4 atoms, 360 k-points): from 6 s (bands at 320 k-points) to 10 s (bands at 990 k-points) on 16 vCPUs (Intel Xeon), summing to 40 s.", "BoltzTraP2, band interpolation and Boltzmann transport, 4 runs (4 atoms, 4 bands): from 6 s (70 irreducible k-points) to 14 s (990 irreducible k-points) on 4 vCPUs (AMD EPYC), summing to 38 s.", "Together these used 15 vCPU-minutes."]}}